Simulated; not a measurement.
{"formula": "YFe2Co", "space_group": "R-3m", "property": "relaxed structure and formation energy", "method": {"name": "r²SCAN", "program": "dft", "known_error": "On magnetic metals in our tests, it missed measured formation enthalpies by 0.08 eV per atom and volumes by 2% on average. Its competing phases and elements may have used any of our builds. Put on one zero, their energies agreed within 0.13 meV per atom in nine of ten, but about one magnetic run in fifty ended in another state."}, "notes": ["A learned potential took the relaxation's first steps, and DFT finished it. No distortion of lower symmetry was looked for, except any that an order of spins or orbitals brings, so the crystal may be unstable against one.", "The hull is built from a list of measured and predicted phases of these elements, in the same method. Most of those were relaxed by a learned potential and then loosely by DFT, which in a few left the potential's cell as it was.", "In our tests the cohesive energies of 22 transition metals missed by 0.4 eV per atom on average, and a compound carries its elements' errors in proportion.", "The states at the Fermi level are averaged over about 0.1 eV.", "A label such as Y1 counts that element's sites, in the structure's order.", "The formation energy is relative to hcp Y (ferromagnetic in r²SCAN, unlike the real metal; the moments lower that metal by about 40 meV per Y atom), ferromagnetic bcc Fe and ferromagnetic fcc Co (lower in r²SCAN than its usual form).", "Our list of phases has no other structure of this formula, so none was compared.", "r²SCAN puts the magnetic metals Cr, Fe and Co too low in energy beside many of their compounds, so one that has been made can seem unstable, most of all where that element is among its competing phases. In our tests, the formation energies of CoSb, Co₂P, Zr₂Co, HfCo₂, FeGe, FeSi and Cr₃Si lay about 0.1 to 0.2 eV per atom above measured ones, but those of Pt's alloys with Cr or Fe (CrPt₃, FePt, FePt₃ and Fe₃Pt) lay about as far below.", "r²SCAN can give a metal moments that are too large, or that the real one lacks, and can choose the wrong order."], "values": {"formation_energy_eV_per_atom": -0.068, "energy_above_hull_meV_per_atom": 56, "cohesive_energy_eV_per_atom": 4.61, "band_gap_eV": 0.0, "states_at_fermi_level_per_eV_per_atom": 0.46, "unenhanced_sommerfeld_coefficient_mJ_per_K2_per_mol_of_atoms": 1.09, "density_g_per_cm3": 6.96, "volume_Å3_per_atom": 15.49, "magnetic_order": "ferromagnetic", "kind_of_order_is_decided_in_this_method": true, "net_moment_μB_per_formula_unit": 5.94, "dimensions_of_bonding": 3, "is_polar": false, "nearest_neighbours_Å": {"Fe–Co": 2.44, "Y–Fe": 2.97, "Y–Co": 2.98}, "neighbours": {"Y1": "6 Co at 2.98 Å, 12 Fe at 3.24 Å and 2 Y at 3.44 Å", "Y2": "9 Fe (6 at 2.97 and 3 at 3.07 Å), 3 Co at 3.04 Å and 4 Y (3 at 3.21 and 1 at 3.44 Å)", "Fe": "3 Co (1 at 2.44, 1 at 2.48 and 1 at 2.55 Å), 4 Fe (2 at 2.56 and 2 at 2.59 Å) and 5 Y (2 at 2.97, 1 at 3.07 and 2 at 3.24 Å) [icosahedron]", "Co1": "6 Fe at 2.55 Å and 6 Y at 3.04 Å [icosahedron]", "Co2": "6 Fe (3 at 2.44 and 3 at 2.48 Å), 3 Y at 2.98 Å and 3 Co at 2.98 Å"}, "lowest_mixture_of_other_formulas": [{"formula": "Fe5Co3", "space_group": "Im-3m", "share_of_atoms": 0.4, "formation_energy_eV_per_atom": -0.182, "structure_is_from": "the Materials Project"}, {"formula": "Fe5Co2", "space_group": "R-3m", "share_of_atoms": 0.35, "formation_energy_eV_per_atom": -0.146, "structure_is_from": "Alexandria"}, {"formula": "Y", "share_of_atoms": 0.25}], "energy_above_that_mixture_meV_per_atom": 56}, "structure": {"cell": {"a": 5.156, "c": 24.219}, "sites": [["Y", "3a", 0, 0, 0], ["Y", "6c", 0, 0, 0.1421], ["Fe", "18h", 0.1657, 0.8343, 0.4141], ["Co", "3b", 0, 0, 0.5], ["Co", "6c", 0, 0, 0.3321]], "relaxed_in": "r²SCAN", "before_relaxation": {"source": "a calculated one from the Open Quantum Materials Database", "space_group": "R-3m", "cell": {"a": 5.057, "c": 24.323}, "sites": [["Y", "3a", 0, 0, 0], ["Y", "6c", 0, 0, 0.1421], ["Fe", "18h", 0.1666, 0.8334, 0.4147], ["Co", "3b", 0, 0, 0.5], ["Co", "6c", 0, 0, 0.3322]]}}, "notes_on_the_results": {"notes": ["The relaxed crystal is itself among the listed phases, one from OQMD."]}, "run_times": {"relaxation_and_ground_state": ["The learned potential PET-OMat, first guess at the structure, which DFT may not use (12 atoms): 7 s on 4 vCPUs (AMD EPYC).", "r²SCAN single point, 2 runs (12 atoms, spin-polarised): 21 s (64 k-points) and 45 s (256 k-points, light settings) on 4 vCPUs (AMD EPYC).", "r²SCAN relaxation, 3 runs (spin-polarised): from 19 s (12 atoms, 256 k-points, 5 steps) to 87 s (12 atoms, 196 k-points, 11 steps) on 16 vCPUs (AMD EPYC), summing to 2.3 min.", "r²SCAN single point, 7 runs (12 atoms, 256 k-points, light settings): from 9 s to 40 s (spin-polarised) on 4 vCPUs (AMD EPYC), summing to 2.7 min.", "r²SCAN single point, 10 runs (spin-polarised): from 13 s (12 atoms, 500 k-points) to 59 s (24 atoms, 128 k-points, light settings) on 16 vCPUs (AMD EPYC), summing to 4.8 min.", "r²SCAN single point with band energies (12 atoms, 500 k-points, bands at 150 k-points, spin-polarised): 28 s on 16 vCPUs (AMD EPYC).", "Together these used 2.3 vCPU-hours."]}}